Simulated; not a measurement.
{"film": "amorphous InGaZnO₄ (cooled at 3 K/ps)", "defect": "an oxygen vacancy", "method": "Plane-wave PAW DFT in VASP 6.6.1, with the potentials In_d, Ga_d_GW, Zn, O and H, at 450 eV, in a periodic amorphous cell of about 72 metal atoms, made self-consistent at the one k-point (¼, ¼, ¼). Each run begins with a rough one in PBEsol, which in a charged cell gives a BRMIX warning, as it starts from neutral atoms. Every run is a single point at a structure that r²SCAN relaxed in our DFT code, in a cell that a learned potential had quenched. A defect's structure is a minimum from a search about one site. It needn't be the lowest there, nor its charge the stable one. The cell has one defect for about 100 O, and a uniform background cancels any charge. Its O are matched to the perfect film's by the least movement, which also names any vacant site, and a distance from the defect is from the nearest of that site and its H. The O K edge is the absorption of X-rays by one O's 1s electron, in the dipole approximation, as the mean of three polarisations. The cell is made self-consistent, without spin, with a whole 1s electron or half of one taken from that O and from the cell, in the meta-GGA r²SCAN or LAK. With that density held, the empty levels are found at four special k-points. A line's energy is its level, plus the cost in total energy of the whole hole in the same functional, plus one constant for each method, which puts crystalline ZnO's highest peak at 537.6 eV, the median of seven published spectra, which span 1.1 eV. Lines are Gaussians, 1 eV wide at half height, and there are no vibrations or excitations of a second electron. Everything is for 528 to 548 eV. The edge is where the cross-section first reaches 0.25 Mb, the mean energy is weighted by it, and a peak is a maximum that stands out by 3% of the highest. An initial-state shift is the depth of r²SCAN's 1s level with no hole, less the mean in the perfect cell. For that, the levels of the half of the atoms that lie furthest from the defect are aligned with the perfect cell's. The O is the hydroxyl's, or at a vacancy the one within 4 Å whose level the vacancy changes most, up or down. It's compared with the O at the same site of the perfect film. A film's spectrum would be the mean over all its O. In, Ga and Zn count as bonded to O within 2.65, 2.35 and 2.5 Å, and to H within 2.45, 2.2 and 2.25, and H to O within 1.3.", "film's_making": "The film is modelled by 8 cubic, periodic and stoichiometric cells of 168 atoms, with no surface and no hydrogen of their own. A learned potential cooled each from a melt, at 3 K/ps from 1,900 to 700 K, at no pressure. r²SCAN relaxed the cells to zero pressure, though a cube keeps a shear stress of about 1 GPa, and aged them: it put a vacancy (neutral, and +2) or a proton at each O, or a hydride beside each metal atom, relaxed, undid that and relaxed again, and kept any form that was over 0.04 eV lower with no O–O or metal–metal bond. A wider search can still find lower ones. A sputtered or ALD film isn't made so, and its structure may differ.", "known_errors": "At three sites in r²SCAN with a whole hole, a 3×3×3 mesh in place of the four k-points changed the cross-section by 1% on average, and moved the edge and peaks by at most 0.1 eV, though a faint peak can come or go. No larger cell was tried, and no second code has repeated a spectrum.", "lab_check": "Six measured peaks of crystalline β-Ga₂O₃, In₂O₃ and Mg(OH)₂ were compared with our nearest ones. On the scale that we had fixed beforehand, from the highest peaks of ZnO and MgO, r²SCAN's with a whole hole were 1.0 eV off on average, or 30% of the peaks' spacing, which misses our bar of 15%. That matched different peaks of MgO, so after seeing the spectra we set the scale here on ZnO alone. On it the miss is 0.5 eV (15%) with a whole hole in either functional, which is no fresh test. Half a hole does as well on the oxides, but gives no separate first peak in the hydroxide. The heights weren't checked, and we found no measured spectrum of a film like these or of a defect.", "series": "O K edges: oxygen vacancies in amorphous InGaZnO₄ (cooled at 3 K/ps)", "cell": {"name": "cell 7, site 81", "atoms_with_no_defect": "In24 Ga24 Zn24 O96", "side_Å": 12.9, "film's_density_g/cm³": 5.88}, "charge": "0", "metals_about_the_vacant_site_in_the_perfect_film": "InGaZn2", "atoms_within_4_Å_of_the_defect_or_described_below,_by_their_numbers_in_this_cell,_xyz_in_Å": "the vacant site: 0.00 0.00 0.00; Ga 29: -1.09 -0.23 -1.26; Zn 69: -1.24 0.28 1.17; In 21: 1.17 -1.86 1.32; O 160: -0.72 -1.41 2.04; Zn 59: 0.82 2.69 -0.23; O 164: 0.65 -2.72 -0.53; O 139: -0.23 -0.13 -2.93; O 90: -1.01 2.90 0.21; O 116: 2.05 2.08 1.24; O 134: 2.89 -0.84 1.31; O 156: 1.54 2.21 -1.91; O 105: -1.27 1.71 2.61; O 109: -2.71 -1.08 -1.72; O 155: -3.31 0.26 1.13; Ga 26: 1.01 1.18 -3.35; O 77: -2.98 1.58 -1.65; Ga 27: 3.11 0.79 1.97; Zn 58: -2.26 -2.56 1.94", "O": "atom 164", "is": "the most changed O within 4 Å", "neighbours_(and_how_many_O_each_metal_has)": "In at 2.08 Å (5 O), In at 2.10 Å (4 O), In at 2.17 Å (6 O)", "from_the_defect_Å": 2.85, "in_the_perfect_film": "Ga at 1.95 Å (4 O), In at 2.16 Å (5 O), In at 2.25 Å (5 O), In at 2.34 Å (6 O)", "moved_from_there_Å": 0.36, "initial-state_shift_in_r²SCAN_eV": -0.17, "of_which_the_change_from_the_perfect_film_eV": -1.02, "absorption_in_the_perfect_film": {"cross-section_in_Mb_at_every_0.5_eV_from_528_eV": {"r²SCAN, whole hole": "0.00 0.00 0.00 0.00 0.00 0.00 0.02 0.06 0.16 0.40 0.91 1.48 1.49 1.14 0.90 0.76 0.71 0.67 0.67 0.63 0.57 0.60 0.65 0.66 0.59 0.44 0.32 0.29 0.28 0.29 0.30 0.29 0.26 0.25 0.26 0.27 0.28 0.31 0.35 0.39 0.43", "r²SCAN, half a hole": "0.00 0.00 0.00 0.00 0.00 0.01 0.03 0.10 0.22 0.44 0.81 1.22 1.35 1.30 1.21 1.07 0.95 0.89 0.85 0.77 0.75 0.81 0.86 0.85 0.74 0.57 0.45 0.39 0.37 0.37 0.36 0.31 0.29 0.31 0.32 0.32 0.33 0.36 0.39 0.43 0.43", "LAK, whole hole": "0.00 0.00 0.00 0.00 0.00 0.00 0.02 0.06 0.16 0.44 0.97 1.48 1.45 1.14 0.92 0.78 0.68 0.61 0.61 0.58 0.54 0.57 0.61 0.62 0.55 0.41 0.30 0.26 0.27 0.29 0.30 0.28 0.26 0.25 0.27 0.27 0.28 0.31 0.36 0.40 0.42"}, "peaks_in_eV_(and_Mb)": {"r²SCAN, whole hole": "533.7 (1.57), 539.3 (0.66)", "r²SCAN, half a hole": "534.0 (1.35), 539.2 (0.86)", "LAK, whole hole": "533.7 (1.54), 539.3 (0.62)"}, "edge_eV": {"r²SCAN, whole hole": 532.25, "r²SCAN, half a hole": 532.1, "LAK, whole hole": 532.21}, "mean_energy_eV": {"r²SCAN, whole hole": 537.99, "r²SCAN, half a hole": 538.19, "LAK, whole hole": 537.96}}, "absorption_with_the_defect": {"cross-section_in_Mb_at_every_0.5_eV_from_528_eV": {"r²SCAN, whole hole": "0.00 0.00 0.00 0.00 0.02 0.11 0.24 0.35 0.59 0.95 1.08 0.95 0.78 0.68 0.69 0.71 0.65 0.61 0.55 0.52 0.56 0.66 0.66 0.53 0.42 0.42 0.43 0.40 0.35 0.30 0.26 0.22 0.23 0.26 0.31 0.36 0.42 0.47 0.45 0.38 0.36", "r²SCAN, half a hole": "0.00 0.00 0.00 0.01 0.05 0.15 0.27 0.39 0.58 0.92 1.12 1.07 0.93 0.85 0.84 0.86 0.83 0.74 0.66 0.66 0.76 0.86 0.80 0.64 0.58 0.58 0.56 0.49 0.42 0.34 0.28 0.26 0.28 0.31 0.36 0.42 0.48 0.50 0.44 0.41 0.38", "LAK, whole hole": "0.00 0.00 0.00 0.00 0.03 0.12 0.23 0.36 0.62 0.96 1.06 0.94 0.78 0.72 0.74 0.68 0.59 0.57 0.52 0.48 0.55 0.64 0.62 0.50 0.40 0.40 0.40 0.38 0.34 0.30 0.25 0.23 0.24 0.27 0.32 0.37 0.43 0.47 0.43 0.37 0.34"}, "peaks_in_eV_(and_Mb)": {"r²SCAN, whole hole": "532.9 (1.09), 535.3 (0.71), 538.7 (0.68), 546.6 (0.47)", "r²SCAN, half a hole": "533.1 (1.13), 538.6 (0.87), 546.3 (0.50)", "LAK, whole hole": "532.9 (1.06), 538.7 (0.65), 546.5 (0.47)"}, "edge_eV": {"r²SCAN, whole hole": 531.04, "r²SCAN, half a hole": 530.92, "LAK, whole hole": 531.1}, "mean_energy_eV": {"r²SCAN, whole hole": 538.04, "r²SCAN, half a hole": 538.07, "LAK, whole hole": 538.01}}, "change_from_the_perfect_film_eV": {"edge": {"r²SCAN, whole hole": -1.2, "r²SCAN, half a hole": -1.18, "LAK, whole hole": -1.11}, "mean energy": {"r²SCAN, whole hole": 0.05, "r²SCAN, half a hole": -0.12, "LAK, whole hole": 0.04}}, "run_times": ["r²SCAN ground state, with core levels and field gradients, in VASP, 2 runs (167 to 168 atoms): 611 to 1,044 s each on 16 vCPUs (AMD EPYC, Intel Xeon).", "r²SCAN single point with a core hole, and its absorption at that density, in VASP, 2 runs (167 to 168 atoms): 1,953 to 3,206 s each on 16 vCPUs (AMD EPYC, Intel Xeon).", "r²SCAN single point with half a core hole, and its absorption at that density, in VASP, 2 runs (167 to 168 atoms): 2,261 to 2,522 s each on 16 vCPUs (AMD EPYC).", "LAK single point with a core hole, and its absorption at that density, in VASP, 2 runs (167 to 168 atoms): 1,857 to 2,274 s each on 16 vCPUs (AMD EPYC).", "LAK ground state, with core levels and field gradients, in VASP, 2 runs (167 to 168 atoms): 982 to 1,050 s each on 16 vCPUs (AMD EPYC, Intel Xeon)."]}